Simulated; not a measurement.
{"material": "amorphous SiO₂/largely crystalline HfO₂ with an oxide layer of 50% Al and 50% Na", "family": "dipole layers between amorphous silica and largely crystalline hafnia", "design": {"dopant": "Na", "codopant": "Al", "share": 50}, "added_cations_1e14_per_cm2": {"Al": 3.63, "Na": 3.63}, "method": "Learned potentials made this structure. NEP89 quenched the two films, and PET-MAD relaxed them, and then, with every mass set to 25 u, melted the middle of the stack at 5000 K, held it at 3200 K for 4.5 ps, cooled it to 1400 K in 9 ps and then to 100 K, and relaxed it. r²SCAN at 500 eV (PAW, Γ point, dipole correction) then relaxed it for up to 12 steps, towards 0.12 eV/Å. Atoms tagged 0 stayed where the potentials put them, and those tagged 2 moved as one body. The undoped stacks' and crystalline oxides' values were calculated beforehand in the DFT code, with the same PAW files. A threshold shift is the vacuum step of a blank, which is the same stack with a layer of HfO₂, less this stack's.", "check_against_measurements": "This method missed its check: for six elements, differences between mean shifts were 0.32 V off, where 0.25 was allowed and predicting no change gives 0.44. That supports a large change's direction, and not its size. The other quantities are unchecked. Measured with Al alone, in other stacks: +40 mV for each 10¹⁴/cm² (Suarez-Segovia et al., IEEE Electron Device Letters), and +0.12 V for 0.56 nm of its oxide (Zheng et al., IEEE Transactions on Electron Devices, 2022). No measured shift was compared for Na.", "limits": "There is no silicon channel, gate metal or fixed charge, and the layer was put at the interface by hand. The potentials have no explicit long-range electrostatics. PET-MAD's energies favour large dipoles more than r²SCAN's do, so it probably exaggerates differences between layers. The slab's free faces can set its gap. The melt's height is fixed by an assumed volume for each oxide, which the added thickness mostly repeats.", "note": "This is one small glass. Its step scatters from glass to glass by 0.6 to 1.2 V, depending on the layer, so only the mean of many is a prediction. A state's shares are as the DFT code divides it among the atoms, and another division would give other shares.", "zero_of_the_shifts": "The blank only adds HfO₂ to HfO₂, which should shift nothing, yet its vacuum step lies 0.26 ± 0.05 V from that of the stack with no layer, for an unknown cause. So the zero of these shifts is unsure by about that much, and those from the blank were mostly more negative than the measured ones.", "threshold_shift_of_all_cells_V": {"mean": -0.811, "standard_error": 0.077, "cells": 125, "mean_from_the_stack_with_no_layer": -0.545}, "r2SCAN": {"vacuum_step_hafnia_less_silica_eV": -1.228, "slab_gap_eV": 3.97, "highest_filled_state_shares": {"O": 0.92, "Si": 0.0, "Hf": 0.06, "Na": 0.01, "Al": 0.0}, "lowest_empty_state_shares": {"O": 0.39, "Si": 0.0, "Hf": 0.61, "Na": 0.0, "Al": 0.0}, "threshold_shift_V": -0.161, "largest_force_left_eV_per_angstrom": 0.119, "dopants": {"Al": {"effective_coordination_number": 4.14, "oxygen_bond_angstrom": 1.784, "share_of_its_oxygens_on_Si": 0.47, "share_of_its_oxygens_on_Hf": 0.6}, "Na": {"effective_coordination_number": 3.97, "oxygen_bond_angstrom": 2.415, "share_of_its_oxygens_on_Si": 0.67, "share_of_its_oxygens_on_Hf": 0.4}}, "Si_O_Si_bridges": 42, "oxygens_on_one_Si": 13, "O_O_bonds": 0}, "structure_from_the_learned_potentials": {"cell_angstrom": [10.5, 10.5, 28.0], "elements": "O O O Si O O Si Si O O O O O O Si O O Si Si O O O Si O O Si Si Si Si O O O Si Si O O O O O O O O O Si O Si O O O O O O Si Si Si O Si O Si O Si O O Si O Si Si O O O O O O O Hf O O O Hf O O O Hf O O O O Hf Hf Hf O Hf Hf Hf O Hf Hf O Hf O Hf Hf O O O Hf Hf O O O O O Hf O O O Hf O O O Hf Hf O Hf O Hf Hf O O O O O O O O O Hf O O O O O O O O O O Na Al Na Al O O Na Na O Al O O Al", "tags": "0010101110110011100001100000111101010111100011001100110001111111000011002121222112111212221121211121112122122111121222122221211111122211222212121111111111111111", "positions_angstrom": [[1.993, 1.491, 8.688], [4.124, 2.274, 7.291], [6.265, 9.625, 10.114], [9.264, 4.665, 5.767], [8.998, 9.26, 10.221], [5.684, 2.677, 5.26], [4.76, 10.0, 9.363], [2.824, 5.458, 12.876], [8.129, 1.169, 9.899], [8.797, 4.752, 7.321], [6.129, 5.138, 11.349], [1.306, 5.78, 9.499], [2.145, 7.383, 7.751], [10.11, 0.345, 8.443], [5.697, 5.516, 9.811], [10.238, 8.001, 12.314], [3.475, 3.313, 9.619], [0.971, 0.713, 7.68], [4.201, 2.12, 5.685], [4.209, 0.537, 5.323], [8.827, 8.846, 5.776], [4.648, 2.464, 12.319], [8.676, 10.367, 9.062], [0.707, 1.694, 6.398], [6.186, 9.282, 5.756], [2.077, 8.446, 6.518], [9.853, 7.606, 6.086], [4.667, 9.713, 6.144], [8.672, 1.995, 13.463], [5.872, 7.623, 12.097], [8.281, 2.733, 11.995], [6.477, 4.546, 8.786], [0.854, 7.152, 8.716], [5.842, 6.034, 12.728], [7.365, 2.613, 7.39], [4.092, 5.724, 9.688], [4.688, 10.034, 7.732], [4.301, 0.816, 10.094], [0.61, 10.29, 11.54], [0.806, 8.278, 9.856], [3.522, 1.127, 14.619], [10.065, 7.369, 7.712], [2.804, 2.816, 5.112], [7.881, 3.848, 8.308], [7.76, 0.726, 13.674], [8.952, 2.387, 10.572], [1.689, 9.894, 7.123], [1.978, 3.761, 7.389], [7.008, 5.732, 13.764], [6.319, 7.01, 9.587], [3.549, 8.567, 5.843], [7.71, 10.076, 7.78], [2.963, 0.963, 16.098], [2.642, 5.652, 10.456], [2.926, 2.761, 8.258], [8.186, 3.61, 5.093], [1.425, 3.113, 6.004], [4.168, 8.59, 10.003], [10.412, 8.929, 11.028], [0.028, 2.181, 10.759], [5.668, 8.142, 10.551], [2.524, 4.424, 11.574], [8.37, 3.172, 14.527], [0.688, 1.325, 11.982], [9.304, 6.249, 5.35], [7.235, 2.443, 5.768], [7.643, 9.903, 6.169], [7.726, 0.898, 5.477], [8.771, 3.678, 9.63], [2.624, 6.714, 11.707], [0.268, 4.088, 5.433], [0.856, 7.983, 5.535], [8.237, 4.866, 22.854], [6.266, 3.077, 17.589], [1.693, 3.113, 22.478], [4.672, 6.953, 17.462], [8.235, 1.367, 22.85], [0.221, 10.115, 21.093], [9.608, 8.364, 21.379], [3.68, 10.177, 16.918], [4.124, 8.567, 19.295], [0.219, 3.116, 21.091], [5.521, 8.963, 17.187], [6.627, 0.119, 17.801], [9.438, 4.823, 19.158], [2.944, 10.121, 20.895], [7.012, 8.197, 18.431], [1.693, 10.114, 22.48], [1.694, 6.613, 22.474], [6.944, 6.614, 22.482], [1.342, 0.846, 16.226], [0.034, 1.6, 17.592], [4.36, 8.366, 21.376], [2.869, 10.2, 18.857], [2.988, 8.366, 22.846], [8.176, 9.971, 18.773], [8.088, 6.554, 18.704], [3.913, 4.815, 19.088], [6.94, 3.114, 22.479], [9.648, 10.122, 17.341], [7.866, 3.247, 18.748], [3.124, 6.815, 18.664], [0.545, 1.365, 22.906], [6.795, 5.046, 19.147], [2.988, 4.864, 22.844], [9.607, 1.364, 21.379], [8.546, 5.033, 15.142], [5.796, 8.368, 22.907], [5.469, 3.113, 21.088], [1.856, 6.236, 14.047], [9.08, 1.384, 19.233], [0.06, 4.644, 15.901], [5.512, 4.93, 17.409], [2.946, 6.616, 20.89], [1.766, 8.512, 18.318], [5.472, 6.616, 21.092], [4.355, 1.364, 21.379], [0.546, 4.867, 22.904], [10.297, 1.665, 13.298], [8.195, 10.115, 20.895], [6.943, 10.114, 22.478], [9.605, 4.865, 21.379], [8.238, 8.364, 22.852], [2.063, 4.918, 15.631], [0.547, 8.362, 22.905], [2.909, 2.932, 18.743], [0.114, 8.302, 17.191], [9.581, 6.57, 17.298], [9.581, 5.997, 13.826], [1.488, 1.181, 18.968], [6.185, 8.892, 15.502], [8.194, 6.614, 20.896], [0.222, 6.614, 21.085], [5.795, 4.864, 22.903], [7.286, 5.628, 16.685], [1.631, 6.024, 17.502], [4.358, 4.864, 21.374], [5.794, 1.364, 22.905], [2.941, 3.11, 20.891], [2.986, 1.366, 22.854], [1.102, 3.483, 18.0], [8.191, 3.118, 20.894], [9.429, 8.286, 19.242], [5.474, 10.116, 21.086], [0.359, 8.168, 15.28], [2.246, 1.739, 12.101], [3.881, 4.732, 16.3], [6.709, 1.375, 15.809], [3.348, 2.379, 13.45], [6.322, 1.006, 11.816], [0.071, 4.972, 17.69], [4.081, 1.328, 19.324], [4.388, 5.685, 13.306], [8.564, 5.259, 11.891], [7.59, 8.968, 13.851], [2.618, 3.914, 13.958], [3.642, 2.193, 10.932], [9.076, 2.955, 17.216], [3.367, 2.274, 16.951], [0.301, 7.227, 13.803]]}, "structure_after_r2SCAN": {"cell_angstrom": [10.5, 10.5, 28.0], "elements": "O O O Si O O Si Si O O O O O O Si O O Si Si O O O Si O O Si Si Si Si O O O Si Si O O O O O O O O O Si O Si O O O O O O Si Si Si O Si O Si O Si O O Si O Si Si O O O O O O O Hf O O O Hf O O O Hf O O O O Hf Hf Hf O Hf Hf Hf O Hf Hf O Hf O Hf Hf O O O Hf Hf O O O O O Hf O O O Hf O O O Hf Hf O Hf O Hf Hf O O O O O O O O O Hf O O O O O O O O O O Na Al Na Al O O Na Na O Al O O Al", "tags": "0010101110110011100001100000111101010111100011001100110001111111000011002121222112111212221121211121112122122111121222122221211111122211222212121111111111111111", "positions_angstrom": [[1.993, 1.491, 8.688], [4.124, 2.274, 7.291], [6.242, 9.628, 10.115], [9.264, 4.665, 5.767], [8.977, 9.268, 10.204], [5.684, 2.677, 5.26], [4.748, 10.012, 9.361], [2.751, 5.511, 12.839], [8.089, 1.173, 9.863], [8.797, 4.752, 7.321], [6.049, 5.143, 11.341], [1.283, 5.774, 9.478], [2.145, 7.383, 7.751], [10.11, 0.345, 8.443], [5.667, 5.519, 9.79], [10.149, 7.98, 12.281], [3.486, 3.3, 9.622], [0.971, 0.713, 7.68], [4.201, 2.12, 5.685], [4.209, 0.537, 5.323], [8.827, 8.846, 5.776], [4.551, 2.487, 12.356], [8.674, 10.375, 9.049], [0.707, 1.694, 6.398], [6.186, 9.282, 5.756], [2.077, 8.446, 6.518], [9.853, 7.606, 6.086], [4.667, 9.713, 6.144], [8.588, 1.998, 13.45], [5.81, 7.628, 12.083], [8.209, 2.712, 11.969], [6.479, 4.555, 8.783], [0.854, 7.152, 8.716], [5.761, 6.047, 12.714], [7.365, 2.613, 7.39], [4.063, 5.722, 9.624], [4.688, 10.034, 7.732], [4.292, 0.817, 10.114], [0.584, 10.264, 11.549], [0.789, 8.277, 9.854], [3.257, 1.141, 14.591], [10.065, 7.369, 7.712], [2.804, 2.816, 5.112], [7.881, 3.848, 8.308], [7.656, 0.743, 13.675], [8.904, 2.379, 10.556], [1.689, 9.894, 7.123], [1.978, 3.761, 7.389], [6.92, 5.742, 13.756], [6.291, 7.015, 9.581], [3.549, 8.567, 5.843], [7.71, 10.076, 7.78], [2.679, 0.94, 16.059], [2.626, 5.67, 10.423], [2.926, 2.761, 8.258], [8.186, 3.61, 5.093], [1.425, 3.113, 6.004], [4.142, 8.6, 9.974], [10.375, 8.918, 11.014], [-0.029, 2.143, 10.736], [5.63, 8.148, 10.535], [2.455, 4.464, 11.545], [8.294, 3.209, 14.473], [0.621, 1.305, 11.969], [9.304, 6.249, 5.35], [7.235, 2.443, 5.768], [7.643, 9.903, 6.169], [7.726, 0.898, 5.477], [8.756, 3.684, 9.635], [2.638, 6.759, 11.649], [0.268, 4.088, 5.433], [0.856, 7.983, 5.535], [7.917, 4.833, 22.818], [5.995, 3.046, 17.551], [1.373, 3.08, 22.442], [4.39, 6.935, 17.419], [7.915, 1.334, 22.814], [-0.098, 10.081, 21.057], [9.288, 8.33, 21.344], [3.407, 10.154, 16.864], [3.84, 8.542, 19.264], [-0.1, 3.082, 21.055], [5.244, 8.934, 17.115], [6.349, 0.087, 17.753], [9.154, 4.812, 19.117], [2.624, 10.088, 20.859], [6.742, 8.161, 18.356], [1.374, 10.081, 22.444], [1.374, 6.58, 22.438], [6.624, 6.58, 22.446], [1.057, 0.818, 16.196], [-0.235, 1.558, 17.581], [4.04, 8.333, 21.341], [2.6, 10.174, 18.816], [2.668, 8.333, 22.81], [7.88, 9.928, 18.726], [7.812, 6.514, 18.64], [3.642, 4.793, 19.082], [6.62, 3.08, 22.443], [9.37, 10.076, 17.318], [7.595, 3.215, 18.707], [2.861, 6.789, 18.641], [0.225, 1.332, 22.87], [6.51, 5.026, 19.111], [2.668, 4.83, 22.809], [9.288, 1.331, 21.343], [8.411, 5.049, 15.17], [5.477, 8.335, 22.871], [5.15, 3.08, 21.053], [1.742, 6.303, 13.975], [8.776, 1.352, 19.187], [-0.086, 4.541, 15.899], [5.259, 4.906, 17.39], [2.626, 6.582, 20.855], [1.501, 8.475, 18.278], [5.152, 6.583, 21.056], [4.035, 1.33, 21.343], [0.227, 4.834, 22.868], [10.209, 1.649, 13.275], [7.876, 10.081, 20.86], [6.623, 10.081, 22.443], [9.286, 4.831, 21.343], [7.918, 8.331, 22.816], [1.85, 4.977, 15.565], [0.227, 8.328, 22.869], [2.633, 2.917, 18.717], [-0.156, 8.257, 17.184], [9.315, 6.488, 17.193], [9.484, 6.001, 13.881], [1.193, 1.106, 18.949], [5.956, 8.878, 15.448], [7.874, 6.581, 20.86], [-0.098, 6.58, 21.049], [5.476, 4.831, 22.868], [7.021, 5.597, 16.656], [1.371, 5.986, 17.496], [4.039, 4.831, 21.339], [5.474, 1.33, 22.869], [2.621, 3.077, 20.856], [2.666, 1.333, 22.819], [0.784, 3.425, 18.114], [7.872, 3.085, 20.859], [9.143, 8.223, 19.182], [5.154, 10.082, 21.05], [0.179, 8.155, 15.29], [2.164, 1.764, 12.073], [3.593, 4.671, 16.344], [6.512, 1.36, 15.774], [3.214, 2.426, 13.447], [6.234, 1.053, 11.812], [-0.162, 4.907, 17.684], [3.793, 1.296, 19.286], [4.311, 5.706, 13.31], [8.486, 5.183, 11.954], [7.374, 8.978, 13.81], [2.491, 3.975, 13.92], [3.594, 2.183, 10.942], [8.809, 2.943, 17.183], [3.05, 2.244, 16.931], [0.166, 7.258, 13.791]]}, "run_times": ["melt and quench of 2 cells with the learned potential PET-MAD, 64 runs (160 atoms): 2,497 to 6,176 s each on 4 vCPUs (AMD EPYC, Intel Xeon).", "r²SCAN relaxation, 125 runs (160 atoms): 102 to 936 s each on 16 vCPUs (AMD EPYC, Intel Xeon).", "HSE06 single point, 4 runs (160 atoms): 386 to 855 s each on 16 vCPUs (AMD EPYC, Intel Xeon)."]}